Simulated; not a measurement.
{"formula": "FeBr2", "space_group": "C2/m", "property": "relaxed structure and ground state", "method": {"name": "PBE+U (U = 3.5 eV on Fe)", "program": "dft", "in_general": "The crystal is relaxed with density functional theory in a plane-wave PAW code, using PBE+U, with spin. That is PBE, a GGA functional, with Dudarev's U of 2.4 eV on V, 2.8 eV on Cr, 3.9 eV on Mn, 3.5 eV on Fe, 3.32 eV on Co, 6.2 eV on Ni, 4.38 eV on Mo and 6.2 eV on W. DFT starts from a learned potential's guess (PET-MAD or PET-OMat) where that lies near the starting structure, and from the starting structure too where the guess goes far. A few collinear magnetic orders are tried wherever a moment survives, and the relaxation keeps the starting symmetry unless such an order, or an order of the orbitals, lowers it. All this is at 0 K, for perfectly ordered crystals, without zero-point energy, spin–orbit coupling or long-range dispersion forces. Each U acts on the metal's d orbitals, made orthogonal to its neighbours' orbitals. The values are those that Wang et al. use (2021, Sci. Rep. 11, 15496), but we refitted V's, Cr's and Fe's to measured enthalpies, since theirs act on other orbitals and are too strong on these. With a U the d electrons can settle in several states. So where a magnetic ion's electrons have a choice of orbitals, or a magnet has little or no gap, the DFT code searches for the lowest state within the cell. Where its orbitals have less symmetry than the crystal, the atoms are free to follow.", "caveats": ["The reference energies of O₂, F₂, Cl₂ and each metal with a U, and most values of U, were fitted to measured formation enthalpies, which may have included this crystal's."]}, "caution": "Some of these results are doubtful; see the notes after them.", "structure": {"cell": {"a": 6.714, "b": 3.79, "c": 7.24, "beta": 90.84}, "sites": [["Fe", "2a", 0, 0, 0], ["Br", "4i", 0.3308, 0, 0.7937]], "relaxed_in": "PBE+U (U = 3.5 eV on Fe)", "starting_structure": "a measured one from the Crystallography Open Database", "before_relaxation": {"space_group": "P-3m1", "cell": {"a": 3.776, "c": 6.227}, "sites": [["Fe", "1a", 0, 0, 0], ["Br", "2d", "1/3", "2/3", 0.2381]]}}, "values": {"volume_Å3_per_atom": 30.7, "density_g_per_cm3": 3.89, "formation_energy_eV_per_atom": -0.757, "band_gap_eV": 2.62, "least_direct_gap_eV": 2.62, "magnetic_order": "antiferromagnetic", "net_spin_moment_μB_per_formula_unit": 0.0, "largest_atomic_spin_moment_μB": 3.61}, "measured": ["The calculation began from the structure of COD 8101148 (Zeitschrift für Kristallographie - New Crystal Structures 216, 510, 2001)."], "notes_on_the_results": {"notes": ["Relaxed FeBr₂: space group C2/m, 3 atoms in the primitive cell, 30.70 Å³ per atom, 3.89 g/cm³", "The crystal began in space group P-3m1 with 3 atoms in the primitive cell, and lost some of that symmetry.", "Neighbours: Fe has 6 Br (4 at 2.66 and 2 at 2.69 Å) [FeBr₆ octahedron]. Br has 3 Fe (2 at 2.66 and 1 at 2.69 Å). The shortest Fe–Fe distance is 3.79 Å.", "The strongest bonds, judged by their lengths, form layers, and the shortest contact between those is Br–Br at 4.77 Å.", "DFT ends in this structure both from the starting structure and from a learned potential's guess.", "Formation energy: −0.757 eV per atom, from Fe's fitted energy and solid Br₂ (space group Cmce).", "Magnetism: antiferromagnetic, with no net moment. Spins are opposed in all of the Fe–Fe pairs at 3.79 Å and in half at 3.86 Å. The spins form (011) layers 1.7 Å apart, two up and two down. The moments within atomic spheres, whose radii are about 0.4 of each atom's shortest bond and so grow with it, are Fe ±3.61 μB.", "This is the lowest state found from 14 collinear starts. On the structure relaxed from parallel spins, rougher runs with fewer k-points give the states these energies in meV per Fe, by the share of Fe–Fe pairs that are opposed: this order (all at 3.79 Å, half at 3.86 Å, none at 6.72 Å and all at 7.24 Å), −2.8; all at 3.79 Å, half at 3.86 Å, none at 6.72 Å and none at 7.24 Å, −2.7; all at 3.79 Å, half at 3.86 Å, all at 6.72 Å and none at 7.24 Å, −1.8; all at 3.79 Å, half at 3.86 Å, all at 6.72 Å and all at 7.24 Å, −1.7; parallel, 0. With each relaxed and with the full k-points, this state lies 2.7 meV per Fe below parallel spins. The list leaves out further states, from −1.6 up.", "Occupations of the d shells' natural orbitals, out of 1 for each spin, with U = 3.5 eV on Fe: Fe, majority 1.00 × 5 and minority 0.99, 0.15, 0.12, 0.03, 0.02.", "These electrons may settle in several states, and this is the lowest that a search found in this cell. Their orbitals have less symmetry than the starting structure, and the atoms were free to follow. A run that starts from free atoms' orbitals, with high parallel spins, ends instead in a metal. That lies 219 meV per atom above the lowest state that a search of the orbitals finds, with both on a starting guess that a learned potential had relaxed and DFT hadn't.", "Band gap (PBE+U): 2.62 eV, direct. That is in the zone of the magnetic cell, which is 4 times as large as the crystal's primitive cell and folds its bands."]}, "run_times": {"this_calculation": ["PBE+U single point, 38 runs: from 2 s (3 atoms, 72 k-points, light settings) to 16 s (3 atoms, 144 k-points, spin-polarised) on 4 vCPUs, summing to 3.9 min.", "PBE+U search for the lowest filling of the orbitals, 5 runs (spin-polarised, light settings): from 4 s (12 atoms, 9 k-points) to 32 s (3 atoms, 36 k-points) on 4 vCPUs, summing to 87 s.", "PBE+U relaxation, 7 runs (3 atoms, spin-polarised): from 4 s (72 k-points, 2 steps) to 3.2 min (144 k-points, 25 steps) on 4 vCPUs, summing to 5.1 min.", "PBE+U relaxation, 3 runs (spin-polarised): from 12 s (3 atoms, 512 k-points, 3 steps) to 64 s (12 atoms, 128 k-points, 5 steps) on 16 vCPUs, summing to 98 s.", "PBE+U relaxation, stopped by an error (3 atoms, 108 k-points, spin-polarised, 30 steps): 8.6 min on 4 vCPUs (Intel Xeon).", "PBE+U relaxation, stopped by an error (6 atoms, 256 k-points, spin-polarised, 30 steps): 14 min on 16 vCPUs (AMD EPYC).", "PBE+U relaxation, with its SCF unconverged (6 atoms, 256 k-points, spin-polarised, 7 steps): 1.9 min on 16 vCPUs (AMD EPYC).", "PBE+U single point with band energies, 2 runs (12 atoms, 128 k-points, spin-polarised): 8 s (bands at 10 k-points) and 12 s (bands at 65 k-points) on 16 vCPUs (AMD EPYC).", "Together these used 5.9 vCPU-hours."]}}